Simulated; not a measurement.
{"reaction": "[BiI3]2 → 2 BiI3", "what": "Splitting the dimer of bismuth triiodide, in the gas", "about": "Each species is calculated as one uncharged molecule in vacuum, in its lowest form found, whatever its form in a real solid, liquid or vapour. Molecules are chosen to fill series, and some have never been made.", "series": ["Splitting the dimer of MI3, in the gas", "Splitting the dimer of BiZ3, in the gas"], "method": {"program": "The DFT code, in Gaussian basis sets, with all electrons and scalar relativity (X2C).", "structures": "Shapes, conformers and spins were searched with the learned potential OrbMol-v2. The lowest few of each spin were then relaxed in PBE0-D3(BJ), which also gave the harmonic vibrations. That used x2c-TZVPPall on C and H, and the energies' basis on other atoms.", "energies": "Single points on those structures, each with a search for lower electronic states, in x2c-TZVPPall (quadruple zeta from K on) with added diffuse functions, and with no counterpoise correction. Open shells are unrestricted, and so is a singlet where that lowers it. Each species has the spin that is lowest in ωB97M-V, which is the main method. ωB97M(2) is a double hybrid.", "CCSD(T)": "On restricted Hartree–Fock orbitals, in x2c-TZVPPall, plus MP2's change on going to x2c-QZVPPall with added diffuse functions. Hf to Hg instead have cc-pwCVTZ-PP and cc-pwCVQZ-PP, with core potentials. The valence is correlated, with any shells just under it, and the rest is frozen. It isn't extrapolated to a complete basis.", "thermal_terms": "An ideal gas at 1 bar, of rigid rotors with PBE0-D3(BJ)'s unscaled harmonic vibrations. The entropy of modes under about 100 cm⁻¹ is damped by Grimme's formula. Only one conformer counts, so entropies and free energies of floppy molecules are rough. All the methods share these terms, and the spin–orbit shift.", "charges_and_bond_orders": "Intrinsic charges and spin populations come from the DFT code's own form of intrinsic atomic orbitals, and bond orders are Wiberg–Mayer indices in similar orbitals.", "spin_orbit_coupling": "Its shift is that of self-consistent two-component PBE0, in a triple-zeta basis with spin–orbit core potentials on heavy atoms. A light degenerate radical has its first-order lowering instead, and a free F, Cl or Br atom has its hydride's shift plus that lowering (an atom's from the DFT code's built-in PBE atom)."}, "check_against_measurements": "This reaction counts as unchecked, as the check had too few cases like it. On 20 measured enthalpies of splitting dimers (halides of Li, Na, K, Al, Ga, In, Sn and Fe, and Al2Me6), ωB97M-V is off by a mean of 5 kJ/mol (3.1%), and passes the marks that were set beforehand.", "check_of_the_search": "Of 139 random reactions that were searched again, with 2.5 times the effort and other random starts, 0 of 263 species and 2 of 32 saddles came out over 4 kJ/mol lower. The largest fall in a barrier was 41 kJ/mol (13%). The reaction enthalpies moved by a mean of 0.1 kJ/mol (0.04%). That leaves out 1 whose repeat hadn't ended.", "products_less_reactants": {"enthalpy_at_298_K_kJ_per_mol": {"ωB97M-V": 46.3, "PBE0-D3(BJ)": 54.2, "r²SCAN-D4": 41.6, "ωB97M(2)": 49.9, "CCSD(T)": 48.8}, "agreement": "The 5 values agree on its sign. They span 13 kJ/mol, or 27% of ωB97M-V's.", "its_parts_kJ_per_mol": {"ωB97M-V electronic energy": 55.9, "spin–orbit shift": -4.7, "PBE0-D3(BJ) zero-point energy": -0.9, "heating to 298 K": -4.0}, "PBE0-D3(BJ)_entropy_at_298_K_J_per_mol_K": 178, "ωB97M-V_Gibbs_energy_at_1_bar_kJ_per_mol": {"298 K": -7, "500 K": -48, "700 K": -89}, "D3(BJ)_dispersion's_part_of_PBE0's_value_kJ_per_mol": 30.8}, "ceilings_on_the_rate": {"method": "A rough ceiling, as no path was searched: the equilibrium constant, times the rate at which the two products would rejoin if every collision of hard spheres 5 Å across did so, and at most kT/h. A barrier to rejoining, a change of spin or the need to line up makes the real rate lower, perhaps by powers of ten. It's the forward rate alone, in the high-pressure limit, so a small molecule at a reactor's pressure can be far slower, and a surface far faster. The rates aren't checked against measurements, and an error of 10 kJ/mol changes one 8-fold at 300 °C. The methods share their entropies, whose error can be tenfold too, and isn't in the spread.", "200 °C": {"log10_of_the_rate_per_s": {"ωB97M-V": 13.0, "PBE0-D3(BJ)": 12.8, "r²SCAN-D4": 13.0, "ωB97M(2)": 13.0, "CCSD(T)": 13.0}, "spread_across_methods_in_powers_of_ten": 0.1, "at the cap that kT/h sets": ["ωB97M-V", "r²SCAN-D4", "ωB97M(2)", "CCSD(T)"]}, "300 °C": "In every method it's at the cap that kT/h sets, 10^13.1 per s, so the energies don't limit it.", "400 °C": "In every method it's at the cap that kT/h sets, 10^13.1 per s, so the energies don't limit it."}, "species": [{"species": "[BiI3]2", "name": "bismuth triiodide dimer", "formula": "Bi2I6", "spin": "singlet", "starts_relaxed": {"by the learned potential": 48, "by DFT, until clearly higher": 6}, "in_PBE0-D3(BJ)": {"bonds_to_the_centre": [{"ligand": "I", "count": 3, "distances_Å": {"Bi–I": 2.813}, "bond_order": 0.9, "relaxed_force_constant_N_per_m": 124, "ligand's_intrinsic_charge_e": -0.25}, {"ligand": "I", "count": 1, "binds": "bridging", "distances_Å": {"Bi–I": [2.827, 3.659]}, "sum_of_those_bonds'_orders": 0.98, "ligand's_intrinsic_charge_e": -0.2}, {"ligand": "I", "count": 1, "binds": "bridging", "distances_Å": {"Bi–I": [2.826, 3.617]}, "sum_of_those_bonds'_orders": 0.99, "ligand's_intrinsic_charge_e": -0.2}, {"ligand": "I", "count": 1, "binds": "bridging", "distances_Å": {"Bi–I": [2.861, 3.52]}, "sum_of_those_bonds'_orders": 0.96, "ligand's_intrinsic_charge_e": -0.23}], "angles_degrees": {"I–Bi–I": [84, 97, 98, 176]}, "distance_between_the_centres_Å": 4.182, "bond_order_between_the_centres": 0.0, "centre's_charge_e": {"intrinsic": 0.69, "Bader": 1.09}, "dipole_moment_D": 2.23, "highest_filled_level_eV": -7.5, "orbital_gap_eV": 4.27, "zero_point_energy_kJ_per_mol": 8.9, "entropy_at_298_K_J_per_mol_K": 614, "strongest_harmonic_infrared_bands_[cm⁻¹,km/mol]": [[153, 28], [166, 106]], "atoms_Å": "Bi 0.000 0.000 0.000; I 1.203 -2.395 -0.855; I 1.207 1.752 -1.860; I 1.728 0.562 2.165; Bi 0.965 3.925 1.074; I 0.436 6.328 -0.276; I 1.021 4.870 3.715; I -1.701 2.887 1.076"}}, {"species": "BiI3", "name": "bismuth triiodide", "formula": "BiI3", "spin": "singlet", "starts_relaxed": {"by the learned potential": 16, "by DFT, until clearly higher": 3}, "in_PBE0-D3(BJ)": {"bonds_to_the_centre": [{"ligand": "I", "count": 3, "distances_Å": {"Bi–I": 2.794}, "bond_order": 0.95, "relaxed_force_constant_N_per_m": 135, "ligand's_intrinsic_charge_e": -0.22}], "angles_degrees": {"I–Bi–I": [100]}, "centre's_charge_e": {"intrinsic": 0.67, "Bader": 1.04}, "dipole_moment_D": 2.49, "highest_filled_level_eV": -7.61, "orbital_gap_eV": 4.62, "zero_point_energy_kJ_per_mol": 4.0, "entropy_at_298_K_J_per_mol_K": 396, "strongest_harmonic_infrared_bands_[cm⁻¹,km/mol]": [[170, 52]], "atoms_Å": "Bi 0.000 0.000 0.000; I 2.254 -1.475 -0.742; I 1.172 2.514 0.334; I -0.213 -0.781 2.674"}}], "notes_on_the_results": {"remarks": ["The dimer is bridged by 3 I."]}, "run_times": ["search over shapes, conformers and spins, with the learned potential OrbMol-v2, 2 runs (4 to 8 atoms): 16 to 98 s each on 4 vCPUs (AMD EPYC).", "PBE0-D3(BJ) relaxations and vibrations, in the DFT code (8 atoms): 2,047 s on 16 vCPUs (AMD EPYC).", "single points in four functionals, with PBE0's charges and bond orders, in the DFT code (8 atoms): 266 s on 16 vCPUs (AMD EPYC).", "PBE0-D3(BJ) relaxations and vibrations, in the DFT code (4 atoms): 347 s on 8 vCPUs (AMD EPYC).", "single points in four functionals, with PBE0's charges and bond orders, in the DFT code (4 atoms): 114 s on 8 vCPUs (AMD EPYC).", "PBE0 single points without and with spin–orbit coupling, in the DFT code (8 atoms): 28 s on 16 vCPUs (AMD EPYC).", "CCSD(T) in a triple-zeta basis, and MP2 in a quadruple-zeta one, in the DFT code (8 atoms): 33 s on one H200.", "PBE0 single points without and with spin–orbit coupling, in the DFT code (4 atoms): 20 s on 4 vCPUs (AMD EPYC).", "CCSD(T) in a triple-zeta basis, and MP2 in a quadruple-zeta one, in the DFT code (4 atoms): 39 s on 16 vCPUs (AMD EPYC)."]}